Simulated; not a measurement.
{"material": "bilayer RhNiTe₄", "family": "van der Waals bilayers", "design": {"layer": "RhNiTe4"}, "joint": "bilayer RhNiTe₄", "method": "Two layers in vacuum, at 0 K, with their atoms and lattice relaxed in r²SCAN+rVV10 (PAW, 500 eV, and 700 eV for the lattice). They are also pressed up to 1.2 Å closer and relaxed again, and the lower minimum is kept. Stiffnesses are those between the layers' centres of mass, with each plane of atoms free to move as a whole, and that for shear is the mean of two directions. The parted layers keep the joint's lattice. Where a crystal has two unlike gaps that alternate, only one is calculated. Band gaps are found on a k-mesh, where any spin–orbit shift is r²SCAN's, and any shift to HSE06 is interpolated from a mesh that may be coarser. Energies and forces have no spin–orbit coupling or dipole correction. No other stacking, magnetic order or charge-density wave is sought.", "check_against_measurements": {"summary": "Against the shear modes of few-layer graphene, hBN and 18 stacks of chalcogenides, measured by Raman scattering or pump and probe, the mean shear stiffness was 38% off in a change between two of them, and it met the check's bar only without Bi₂Te₃ (Zhao et al., 2014), which had been set aside beforehand. It was too low in every case, and by 26 to 62% in the tellurides, among them MnBi₂Te₄ (Bartram et al., 2022), the only magnet or ternary, and one crystal's softer direction was threefold off (Froehlicher et al., 2017). Against breathing modes the normal stiffness was too low in 17 of 20 crystals, and most of its error is from Bi₂Te₃ and MnBi₂Te₄, whose measurements others contradict. The gap was 0.15 Å wider on average than 26 bulk crystals' (Crystallography Open Database), or 0.08 Å without the four whose outermost atoms are pnictogens. The work of separation missed its bar, and at 0.19 J/m² off in a change did no better than predicting none.", "properties": {"shear stiffness": {"bar": "met", "least_change_taken_as_resolved": "40%"}, "normal stiffness": {"bar": "missed, with an error in a change of 76% on all 20 crystals, against a bar of 28%, and 104% for predicting no change", "least_change_taken_as_resolved": "80%"}, "gap between the layers": {"bar": "missed, with an error in a change of 0.33 Å, against a bar of 0.15, and 0.64 for predicting no change", "least_change_taken_as_resolved": "0.35 Å"}}, "failed": {"work of separation": "an error in a change of 0.19 J/m², against a bar of 0.10 and 0.19 for predicting no change"}}, "start": "The layers began as they lie in a library's structure of the crystal, which a learned potential had relaxed. The library doesn't list that structure as measured. Their gap began at 2.65 Å. Once relaxed, they were pressed 1.0 Å closer and relaxed again, which led to the same energy, within 0.002 J/m².", "spins": "The spins began parallel. The cell's moment is 0.00 μB.", "k_mesh": [14, 8], "values": {"normal_stiffness_GPa_per_nm": 93.5, "breathing_mode_per_cm": 34.8, "breathing_mode_share_of_rigid_motion": 0.99, "shear_stiffness_GPa_per_nm": 21.2, "shear_modes_per_cm": [16.5, 16.6], "gap_between_outermost_nuclei_angstrom": 2.639, "nearest_atoms": "Te–Te", "nearest_distance_angstrom": 3.48, "work_of_separation_J_per_m2": 0.734, "rigid_pull_angstrom_and_J_per_m2": [[-0.359, 0.0931], [-0.179, 0.0189], [0.001, 0.0], [0.181, 0.014], [0.361, 0.0491], [0.541, 0.098], [0.721, 0.1547], [0.901, 0.2146], [1.081, 0.2744]], "one_layer_as_it_lies_in_the_joint": {"method": "r²SCAN+rVV10 without spin–orbit coupling", "band_gap_eV": 0}, "bilayer": {"method": "r²SCAN+rVV10 without spin–orbit coupling", "band_gap_eV": 0}}, "structure_before_relaxing": {"lattice_angstrom": [[3.9532, 0.0, 0.0], [0.0, 6.8224, 0.0], [0.0, 0.0, 22.68]], "symbols": ["Rh", "Te", "Te", "Te", "Te", "Ni", "Rh", "Te", "Te", "Te", "Te", "Ni"], "positions_angstrom": [[0.0, 0.0, 8.65], [0.0, 4.503, 9.921], [1.977, 5.67, 7.286], [0.0, 2.319, 7.379], [1.977, 1.152, 10.014], [1.977, 3.411, 8.65], [0.0, 0.037, 14.03], [0.0, 4.54, 15.301], [1.977, 5.707, 12.666], [0.0, 2.356, 12.759], [1.977, 1.189, 15.394], [1.977, 3.448, 14.03]], "layer": [0, 0, 0, 0, 0, 0, 1, 1, 1, 1, 1, 1]}, "structure": {"lattice_angstrom": [[3.8449, 0.0, 0.0], [0.0, 6.6806, 0.0], [0.0, 0.0, 22.68]], "symbols": ["Rh", "Te", "Te", "Te", "Te", "Ni", "Rh", "Te", "Te", "Te", "Te", "Ni"], "positions_angstrom": [[0.0, -0.001, 8.643], [0.0, 4.403, 9.909], [1.922, 5.518, 7.237], [0.0, 2.272, 7.284], [1.922, 1.151, 10.02], [1.922, 3.334, 8.624], [0.0, 0.037, 14.036], [0.0, 4.445, 15.395], [1.922, 5.566, 12.659], [0.0, 2.314, 12.77], [1.922, 1.199, 15.442], [1.922, 3.382, 14.055]], "layer": [0, 0, 0, 0, 0, 0, 1, 1, 1, 1, 1, 1]}, "run_times": ["r²SCAN+rVV10 relaxation of the lattice in the DFT code, 2 runs (12 atoms): 249 to 354 s each on 16 vCPUs (AMD EPYC).", "r²SCAN+rVV10 relaxation, 3 runs (6 to 12 atoms): 24 to 148 s each on 16 vCPUs (AMD EPYC, Intel Xeon).", "r²SCAN+rVV10 single points, 29 runs (12 atoms): 51 to 488 s each on 16 vCPUs (AMD EPYC, Intel Xeon).", "r²SCAN+rVV10 band edges, 2 runs (6 to 12 atoms): 57 to 84 s each on 16 vCPUs (AMD EPYC)."]}